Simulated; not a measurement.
{"formula": "Hg2ZnTe3", "space_group": "Cc", "property": "point defect", "of": {"defect": "Te on Zn's site"}, "method": {"name": "HSE06 supercell at one k-point, with the atoms held where r²SCAN+rVV10 left them after a search in PBEsol, and corrected for its size", "program": "VASP 6.6.1, with our DFT code for the band gap and the permittivities, and pydefect 0.10.1 for the correction", "known_error": "This sort of defect wasn't checked systematically, but donors' levels deeper than 0.1 eV were 0.3 eV from measured ones on average, and anion vacancies' 0.5 eV."}, "notes": ["Only the nearest neighbours are listed, so longer bonds may be left out.", "The remaining notes are on the crystal's structure and ground state.", "With spin–orbit coupling a gap in r²SCAN+rVV10 is usually too narrow, so it needn't be nearer the real one than the gap without."], "caution": "Some of these results are doubtful; see the notes after them.", "structure": {"cell": {"a": 7.79, "b": 13.539, "c": 7.785, "beta": 109.25}, "sites": [["Hg", "4a", 0, 0.0847, 0], ["Hg", "4a", 0.0037, 0.2551, 0.4996], ["Zn", "4a", 0.0009, 0.42, 0.9984], ["Te", "4a", 0.1163, 0.4261, 0.3588], ["Te", "4a", 0.1212, 0.2603, 0.8824], ["Te", "4a", 0.1428, 0.0846, 0.3833]], "relaxed_in": "r²SCAN+rVV10", "starting_structure": "a calculated one from the Alexandria database"}, "values": {"host_band_gap_eV": 0.66, "stable_charges": [2, 1, 0], "transition_levels": [{"charges": "+2/+1", "above_valence_band_eV": 0.16, "below_conduction_band_eV": 0.5}, {"charges": "+1/0", "above_valence_band_eV": 0.35, "below_conduction_band_eV": 0.31}]}, "ground_state": {"method": "r²SCAN+rVV10", "program": "our DFT code", "energy_above_hull_meV_per_atom": 5, "magnetic_order": "none"}, "notes_on_the_results": {"notes": ["Charges from +4 to −2 were calculated, in a supercell of 48 atoms whose images lie 11.9 Å apart. There, at one mean-value k-point, away from Γ, VASP relaxed 29 defect structures with PBEsol, and then, with r²SCAN+rVV10, the best at each charge that the defect held. A relaxation stops, often at its first step in the second functional, once it is predicted to gain under 4 meV more in the first or 8 meV in the second, and that gain is counted. One that runs out of steps may have up to 50 meV left. The size correction (after Kumagai and Oba) uses a static permittivity of 16.3 to 16.6 by axis, from our DFT code's perturbation theory with r²SCAN. That functional gives this crystal a direct gap of only 0.23 eV, so the permittivity is a rough one, from a coarse k-mesh that avoids the points of high symmetry.", "VASP then ran HSE06 on five of the defect's structures and on the perfect cell, with the atoms held. Those are the states that were stable in r²SCAN or might become so, and the hybrid hasn't tested any other charge. The valence-band top is the perfect cell's highest level, moved by r²SCAN's step from its k-point to the true top, and the gap of 0.7 eV is HSE06's by our DFT code. Spin–orbit coupling is left out, and may narrow that gap by up to a few tenths of an eV.", "As the Fermi level rises through the gap, the defect's charge goes from +2 to +1, then 0. (+2/+1) lies 0.16 eV above the valence-band top and 0.50 eV below the conduction-band bottom. (+1/0) lies 0.35 eV above the valence-band top and 0.31 eV below the conduction-band bottom. No negative state was found to be stable in the gap (though the crossing (0/−1) lies only 0.34 eV inside the conduction band).", "Counting from the valence-band top, the study from r²SCAN+rVV10's energies, in the same gap, has (+2/+1) at 0.05 eV; (+1/0) at 0.36 eV.", "At a charge of +2, it has 4 Te at 2.88 to 3.04 Å, where Zn had 4 Te at 2.64 Å. At a charge of +1, with one unpaired electron and 64% of the atoms' spin on two Te, it has 4 Te at 2.88 to 3.39 Å, where Zn had 4 Te at 2.64 Å, and lies 1.0 Å off the site. At a charge of 0, it has 4 Te at 2.89 to 3.48 Å, where Zn had 4 Te at 2.64 Å, and lies 1.0 Å off the site.", "That near the valence-band top, and at so high a charge, (+2/+1) may not lie in the gap at all, given the error of the correction for the cell's size. Not every starting structure settled in the search for a distortion that traps an electron at a charge of +2, so a lower state at a charge of +1 may have been missed.", "The charge +1 is stable by only 0.09 eV, which is within this method's error, so it may not be stable at all.", "The remaining notes are on the crystal's structure and ground state.", "In r²SCAN+rVV10, a gap as narrow as this crystal's is often half the real one, or less."]}, "run_times": {"this_property": ["Our DFT code, r²SCAN single point, 2 runs (12 atoms): 32 s (3×3×3 k-mesh) and 72 s (108 k-points) on 4 vCPUs (Intel Xeon).", "Our DFT code, r²SCAN single point with band energies, 4 runs (12 atoms): from 21 s (60 k-points, bands at 4 k-points) to 75 s (4×4×4 k-mesh, bands at 94 k-points) on 4 vCPUs, summing to 2.6 min.", "Our DFT code, HSE06 single point (12 atoms, 36 k-points): 1.7 min on 16 vCPUs (AMD EPYC).", "Our DFT code, HSE06 single point with band energies (12 atoms, 36 k-points, bands at 5 k-points): 4.6 min on 16 vCPUs (Intel Xeon).", "Our DFT code, r²SCAN DFPT permittivity and Born charges with their ground state (12 atoms, 3×3×3 k-mesh): 14 min on 4 vCPUs (AMD EPYC 9R45).", "Our DFT code, r²SCAN DFPT Γ-point phonons with their ground state (12 atoms, 3×3×3 k-mesh): 3.7 min on one H100 GPU.", "pydefect, finite-size charge corrections, 39 runs: 2 to 4 s each on 4 vCPUs, summing to 1.7 min.", "Its runs, timed or not, include those on the perfect crystal, and the semilocal search for the defect's structures."]}}